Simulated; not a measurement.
{"formula": "ScSe2", "space_group": "C2/m", "property": "point defect", "of": {"defect": "P on Se's site", "site": ["Se", "4i", 0.459, 0, 0.7884]}, "method": {"name": "DD-RSH-CAM supercell at one k-point, with the atoms held where r²SCAN left them after a search in PBEsol, and corrected for its size", "program": "VASP 6.6.1, with our DFT code for the band gap and the permittivities, and pydefect 0.10.1 for the correction", "known_error": "Four deep acceptors' levels were 0.4 to 1.2 eV deeper than measured."}, "notes": ["Only the nearest neighbours are listed, so longer bonds may be left out."], "caution": "Some of these results are doubtful; see the notes after them.", "structure": {"cell": {"a": 14.258, "b": 3.891, "c": 5.368, "beta": 99.61}, "sites": [["Sc", "4i", 0.1761, 0, 0.2168], ["Se", "4i", 0.1872, 0, 0.7228], ["Se", "4i", 0.459, 0, 0.7884]], "relaxed_in": "r²SCAN", "starting_structure": "a calculated one from the Alexandria database"}, "values": {"host_band_gap_eV": 1.08}, "ground_state": {"method": "r²SCAN", "program": "our DFT code", "energy_above_hull_meV_per_atom": 58, "magnetic_order": "none"}, "notes_on_the_results": {"notes": ["Charges from +1 to −1 were calculated, in a supercell of 48 atoms whose images lie 9.5 Å apart. There, at one mean-value k-point, away from Γ, VASP relaxed ten defect structures with PBEsol, and then, with r²SCAN, the best at each charge that the defect held. A relaxation stops, often at its first step in the second functional, once it is predicted to gain under 4 meV more in the first or 8 meV in the second, and that gain is counted. One that runs out of steps may have up to 50 meV left. The size correction (after Kumagai and Oba) uses a static permittivity of 12 to 24 by axis. Of two sites it is on the one that is lowest at a charge of −1, by 0.40 eV in PBEsol. Its other charges were started only there, and on another site its levels may differ.", "VASP then ran DD-RSH-CAM on two of the defect's structures and on the perfect cell, with the atoms held. Those are the states that were stable in r²SCAN or might become so, and the hybrid hasn't tested any other charge. The valence-band top is the perfect cell's highest level, moved by r²SCAN's step from its k-point to the true top, and the gap of 1.1 eV is DD-RSH-CAM's by our DFT code. DD-RSH-CAM's share of exact exchange falls from 100% at short range to 11% at long range, which is the inverse of the crystal's electronic permittivity, and is half way between at 0.4 Å.", "As the Fermi level rises through the gap, the defect's charge seems to go from +1 to −1. (+1/−1) isn't settled: at a charge of 0, its electron might trap itself in so polar a crystal, and no distortion that would trap it was calculated. Whatever that state's energy, the charges +1 and −1 cross 0.57 eV above the valence-band top and 0.50 eV below the conduction-band bottom, so the donor level is at least that deep. The charge of −1 may not be stable at all, since the state at a charge of 0 may lie lower.", "Counting from the valence-band top, the study from r²SCAN's energies, in HSE06's gap of 0.9 eV, has (+1/−1) unsettled at 0.31 eV. Not all of that study's levels are settled.", "At a charge of −1, it has 1 Se at 2.27 Å and 2 Sc at 2.54 Å, where Se had 1 Se at 2.38 Å and 2 Sc at 2.73 Å, and lies 0.3 Å off the site. At a charge of +1, it has 2 Se at 2.23 to 2.64 Å and 2 Sc at 2.70 Å, where Se had 1 Se at 2.38 Å and 2 Sc at 2.73 Å, and lies 0.4 Å off the site.", "Not every starting structure settled in the search for a distortion that traps a hole at a charge of −1, so a lower state at a charge of 0 may have been missed.", "The remaining notes are on the crystal's structure and ground state.", "In r²SCAN, a gap as narrow as this crystal's is often half the real one, or less."]}, "run_times": {"this_property": ["Our DFT code, r²SCAN DFPT permittivity and Born charges with their ground state (6 atoms, 162 k-points, further k-points of its own for the field's response): 27 s on 16 vCPUs (AMD EPYC).", "Our DFT code, RPA@r²SCAN dielectric matrix at one q-point with its ground state (6 atoms, 6 k-points, 1,318 empty bands, 150 eV screening cutoff): 20 s on 16 vCPUs (Intel Xeon).", "Our DFT code, DD-RSH-CAM single point (6 atoms, 135 k-points): 61 s on 16 vCPUs (AMD EPYC).", "Our DFT code, DD-RSH-CAM's screened stand-in single point with band energies (6 atoms, 135 k-points, bands at 6 k-points): 2.5 min on 16 vCPUs (AMD EPYC).", "Our DFT code, r²SCAN single point (6 atoms, 72 k-points): 6 s on 4 vCPUs (AMD EPYC).", "Our DFT code, HSE06 single point with band energies (6 atoms, 135 k-points, bands at 6 k-points): 2.0 min on 16 vCPUs (AMD EPYC).", "Our DFT code, r²SCAN single point with band energies (6 atoms, 144 k-points, bands at 4 k-points): 7 s on 4 vCPUs (AMD EPYC).", "Our DFT code, r²SCAN DFPT Γ-point phonons, permittivity and Born charges with their ground state (6 atoms, 162 k-points, further k-points of its own for the field's response): 33 s on 16 vCPUs (AMD EPYC).", "pydefect, finite-size charge corrections, 11 runs: 2 to 3 s each on 4 vCPUs (AMD EPYC), summing to 24 s.", "Its runs, timed or not, include those on the perfect crystal, and the semilocal search for the defect's structures."]}}